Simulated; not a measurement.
{"formula": "CdZnS2", "space_group": "Pmc2_1", "property": "point defect", "of": {"defect": "S on Zn's site"}, "method": {"name": "DD-RSH-CAM supercell at one k-point, with the atoms held where r²SCAN left them after a search in PBEsol, and corrected for its size", "program": "VASP 6.6.1, with our DFT code for the band gap and the permittivities, and pydefect 0.10.1 for the correction", "known_error": "This sort of defect wasn't checked systematically, but donors' levels deeper than 0.1 eV were 0.4 eV from measured ones on average, and anion vacancies' 0.2 eV."}, "notes": ["Charges from +4 to −2 were calculated, in a supercell of 48 atoms whose images lie 9.5 Å apart. There, at one mean-value k-point, away from Γ, VASP relaxed 27 defect structures with PBEsol, and then, with r²SCAN, the best at each charge that the defect held. A relaxation stops, often at its first step in the second functional, once it is predicted to gain under 4 meV more in the first or 8 meV in the second, and that gain is counted. One that runs out of steps may have up to 50 meV left. The size correction (after Kumagai and Oba) uses a static permittivity of 8.6 to 9.1 by axis.", "Only the nearest neighbours are listed, so longer bonds may be left out.", "The remaining notes are on the crystal's structure and ground state.", "The gap in r²SCAN is typically 20 to 30% too narrow, by our tests."], "caution": "Some of these results are doubtful; see the notes after them.", "values": {"host_band_gap_eV": 3.25, "stable_charges": [2, 1, 0, -2], "further_charges_may_be_stable": true, "transition_levels": [{"charges": "+2/+1", "above_valence_band_eV": 0.65, "below_conduction_band_eV": 2.6}, {"charges": "+1/0", "above_valence_band_eV": 0.9, "below_conduction_band_eV": 2.35}, {"charges": "0/-2", "above_valence_band_eV": 2.15, "below_conduction_band_eV": 1.1}]}, "structure": {"cell": {"a": 3.951, "b": 6.937, "c": 6.516}, "sites": [["Cd", "2a", 0, 0.1718, 0], ["Zn", "2b", 0.5, 0.338, 0.4961], ["S", "2a", 0, 0.1803, 0.3903], ["S", "2b", 0.5, 0.3533, 0.8548]], "relaxed_in": "r²SCAN", "starting_structure": "a calculated one from the Alexandria database"}, "ground_state": {"method": "r²SCAN", "program": "our DFT code", "energy_above_hull_meV_per_atom": 13, "magnetic_order": "none"}, "notes_on_the_results": {"notes": ["VASP then ran DD-RSH-CAM on five of the defect's structures and on the perfect cell, with the atoms held. Those are the states that were stable in r²SCAN or might become so, and the hybrid hasn't tested any other charge. The valence-band top is the perfect cell's highest level, moved by r²SCAN's step from its k-point to the true top, and the gap of 3.3 eV is DD-RSH-CAM's by our DFT code. DD-RSH-CAM's share of exact exchange falls from 100% at short range to 18% at long range, which is the inverse of the crystal's electronic permittivity, and is half way between at 0.4 Å.", "As the Fermi level rises through the gap, the defect's charge goes from +2 to +1, then 0, then −2. (+2/+1) lies 0.65 eV above the valence-band top and 2.60 eV below the conduction-band bottom. (+1/0) lies 0.90 eV above the valence-band top and 2.35 eV below the conduction-band bottom. (0/−2) lies 2.15 eV above the valence-band top and 1.10 eV below the conduction-band bottom. It takes more than one electron at once, but there the charge −1 lies 0.07 eV higher, so near that a negative U isn't shown.", "Counting from the valence-band top, the study from r²SCAN's energies, in HSE06's gap of 2.6 eV, has (+2/+1) at 0.35 eV; (+1/0) at 0.60 eV; (0/−2) at 1.69 eV. That puts (+2/+1) 2.26 eV, (+1/0) 2.01 eV and (0/−2) 0.92 eV below HSE06's conduction-band bottom.", "At a charge of +2, it has 2 S at 2.06 to 2.13 Å, where Zn had 4 S at 2.33 to 2.36 Å (of which 2 S are now 2.61 Å away). At a charge of +1, with one unpaired electron and 85% of the atoms' spin on two S, it has 3 S at 2.11 to 2.47 Å, where Zn had 4 S at 2.33 to 2.36 Å (of which 1 S is now 2.88 Å away), and lies 0.5 Å off the site. At a charge of 0, it has 3 S at 2.14 to 2.48 Å, where Zn had 4 S at 2.33 to 2.36 Å (of which 1 S is now 3.21 Å away), and lies 0.8 Å off the site. At a charge of −2, it has 1 S at 2.17 Å and 2 Cd at 2.59 Å, where Zn had 4 S at 2.33 to 2.36 Å (of which 3 S are now 2.99 to 3.56 Å away), and lies 1.9 Å off the site, and one S atom has moved 1.4 Å away from the defect's site.", "At a charge of +2, DD-RSH-CAM leaves a force of 1.0 eV/Å, net of any in the perfect cell, on an atom, so that state might gain up to some tenths of an eV by relaxing.", "Another form of this crystal is 5 meV per atom lower, so this one may be unstable to a distortion that this supercell can't hold."]}, "run_times": {"this_property": ["Our DFT code, r²SCAN DFPT permittivity and Born charges with their ground state (8 atoms, 90 k-points, further k-points of its own for the field's response): 32 s on 16 vCPUs (AMD EPYC).", "Our DFT code, RPA@r²SCAN dielectric matrix at one q-point with its ground state (8 atoms, 2 k-points, 745 empty bands, 150 eV screening cutoff): 10 s on 16 vCPUs (AMD EPYC).", "Our DFT code, DD-RSH-CAM single point (8 atoms, 54 k-points): 31 s on 16 vCPUs (AMD EPYC).", "Our DFT code, r²SCAN single point (8 atoms, 54 k-points): 10 s on 4 vCPUs (AMD EPYC).", "Our DFT code, HSE06 single point (8 atoms, 54 k-points): 39 s on 16 vCPUs (AMD EPYC).", "Our DFT code, r²SCAN single point with band energies (8 atoms, 108 k-points, bands at 4 k-points): 12 s on 4 vCPUs (AMD EPYC).", "Our DFT code, r²SCAN DFPT Γ-point phonons, permittivity and Born charges with their ground state (8 atoms, 90 k-points, further k-points of its own for the field's response): 36 s on 16 vCPUs (AMD EPYC).", "pydefect, finite-size charge corrections, 29 runs: 2 to 3 s each on 4 vCPUs (Intel Xeon), summing to 60 s.", "Its runs, timed or not, include those on the perfect crystal, and the semilocal search for the defect's structures."]}}